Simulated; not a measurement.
{"material": "amorphous SiO₂/largely crystalline HfO₂ with an oxide layer of 50% Lu and 50% Sr", "family": "dipole layers between amorphous silica and largely crystalline hafnia", "design": {"dopant": "Sr", "codopant": "Lu", "share": 50}, "added_cations_1e14_per_cm2": {"Lu": 3.63, "Sr": 3.63}, "method": "Learned potentials made this structure. NEP89 quenched the two films, and PET-MAD relaxed them, and then, with every mass set to 25 u, melted the middle of the stack at 5000 K, held it at 3200 K for 4.5 ps, cooled it to 1400 K in 9 ps and then to 100 K, and relaxed it. r²SCAN at 500 eV (PAW, Γ point, dipole correction) then relaxed it for up to 12 steps, towards 0.12 eV/Å. Atoms tagged 0 stayed where the potentials put them, and those tagged 2 moved as one body. The undoped stacks' and crystalline oxides' values were calculated beforehand in the DFT code, with the same PAW files. A threshold shift is the vacuum step of a blank, which is the same stack with a layer of HfO₂, less this stack's.", "check_against_measurements": "This method missed its check: for six elements, differences between mean shifts were 0.32 V off, where 0.25 was allowed and predicting no change gives 0.44. That supports a large change's direction, and not its size. The other quantities are unchecked. No measured shift was compared for Lu. Measured with Sr alone, in other stacks: the most negative of five caps of unknown dose (Kirsch et al., Applied Physics Letters, 2008), whose shifts were 0.25 to 0.6 V in size (Sivasubramani et al., VLSI Symposium 2007).", "limits": "There is no silicon channel, gate metal or fixed charge, and the layer was put at the interface by hand. The potentials have no explicit long-range electrostatics. PET-MAD's energies favour large dipoles more than r²SCAN's do, so it probably exaggerates differences between layers. The slab's free faces can set its gap. The melt's height is fixed by an assumed volume for each oxide, which the added thickness mostly repeats.", "note": "This is one small glass. Its step scatters from glass to glass by 0.6 to 1.2 V, depending on the layer, so only the mean of many is a prediction. A state's shares are as the DFT code divides it among the atoms, and another division would give other shares.", "zero_of_the_shifts": "The blank only adds HfO₂ to HfO₂, which should shift nothing, yet its vacuum step lies 0.26 ± 0.05 V from that of the stack with no layer, for an unknown cause. So the zero of these shifts is unsure by about that much, and those from the blank were mostly more negative than the measured ones.", "threshold_shift_of_all_cells_V": {"mean": -0.801, "standard_error": 0.08, "cells": 128, "mean_from_the_stack_with_no_layer": -0.537}, "r2SCAN": {"vacuum_step_hafnia_less_silica_eV": -1.473, "slab_gap_eV": 3.94, "highest_filled_state_shares": {"O": 0.95, "Si": 0.01, "Hf": 0.03, "Lu": 0.01, "Sr": 0.0}, "lowest_empty_state_shares": {"O": 0.41, "Si": 0.0, "Hf": 0.59, "Lu": 0.0, "Sr": 0.0}, "threshold_shift_V": -0.222, "largest_force_left_eV_per_angstrom": 0.068, "dopants": {"Lu": {"effective_coordination_number": 5.59, "oxygen_bond_angstrom": 2.215, "share_of_its_oxygens_on_Si": 0.5, "share_of_its_oxygens_on_Hf": 0.55}, "Sr": {"effective_coordination_number": 6.02, "oxygen_bond_angstrom": 2.594, "share_of_its_oxygens_on_Si": 0.74, "share_of_its_oxygens_on_Hf": 0.43}}, "Si_O_Si_bridges": 39, "oxygens_on_one_Si": 18, "O_O_bonds": 0}, "structure_from_the_learned_potentials": {"cell_angstrom": [10.5, 10.5, 29.0], "elements": "O O O O O Si Si O O O O O O O Si O O Si O O O Si Si Si Si O O Si O O O Si O Si O O O O O O O Si O O O Si O Si O O Si Si O O Si O Si O O Si Si O O O Si O Si O O Si O Si O O O O Hf Hf O Hf Hf O O O O O O O O Hf O O Hf Hf O Hf O Hf Hf O O O Hf O Hf Hf O Hf O Hf O O O O Hf O Hf Hf O Hf O Hf O Hf O O O O O O O O O O O O O O O Hf Hf Hf O O Lu Sr O O O Lu Lu O Sr Sr Sr O O O O O O Lu", "tags": "000100001100000111100001011101001111100100100110101111101101001110011110211212212211111222212122211111211222112122121222111211122212112221212112111111111111111111", "positions_angstrom": [[8.595, 2.858, 5.274], [7.49, 2.323, 7.585], [4.572, 2.184, 7.869], [4.483, 5.949, 12.39], [8.938, 7.068, 8.526], [7.246, 3.088, 6.176], [4.482, 1.883, 6.28], [7.182, 4.684, 6.458], [7.804, 3.202, 11.707], [5.779, 0.17, 9.248], [0.291, 10.341, 7.939], [3.583, 8.041, 5.822], [9.866, 8.601, 6.233], [5.073, 6.066, 6.387], [10.054, 2.414, 5.877], [10.056, 4.624, 11.633], [1.916, 5.694, 12.128], [4.775, 1.399, 9.303], [5.793, 2.887, 13.156], [5.875, 2.416, 5.596], [7.478, 7.368, 6.424], [3.532, 6.531, 6.427], [8.811, 2.454, 8.507], [4.962, 10.318, 14.275], [6.568, 6.095, 6.961], [8.846, 3.787, 9.386], [1.58, 8.951, 9.914], [5.213, 6.976, 16.646], [2.935, 6.519, 7.947], [3.317, 4.846, 10.12], [10.207, 0.818, 5.539], [3.209, 9.513, 6.41], [3.723, 6.634, 16.129], [0.481, 8.798, 11.07], [4.045, 9.748, 15.536], [2.915, 10.082, 19.514], [9.018, 1.171, 9.446], [2.65, 5.409, 5.613], [6.499, 6.269, 8.582], [5.402, 2.399, 10.52], [4.184, 0.282, 6.035], [2.167, 3.931, 6.154], [0.949, 5.667, 9.606], [8.343, 9.506, 8.051], [10.048, 2.59, 7.487], [7.648, 6.83, 9.599], [3.337, 3.51, 12.56], [9.527, 10.202, 8.949], [7.878, 5.697, 10.783], [0.786, 3.398, 5.45], [3.393, 4.968, 11.773], [4.219, 2.64, 13.629], [9.676, 9.528, 10.411], [3.969, 8.848, 10.675], [0.598, 5.8, 11.174], [2.064, 4.099, 7.788], [3.051, 9.608, 9.601], [4.08, 1.006, 13.512], [1.741, 9.798, 5.815], [8.645, 4.283, 10.884], [8.673, 8.107, 7.257], [3.147, 9.31, 8.012], [10.473, 7.264, 11.379], [8.851, 8.073, 15.277], [10.398, 8.563, 15.555], [3.262, 2.797, 5.749], [2.335, 5.307, 8.859], [7.166, 8.007, 10.57], [6.986, 0.747, 11.983], [6.462, 2.246, 11.775], [0.903, 9.472, 12.428], [0.245, 10.005, 6.349], [3.915, 2.836, 23.659], [2.77, 2.875, 19.236], [3.39, 6.411, 19.851], [1.473, 2.835, 23.72], [6.304, 0.986, 19.575], [2.622, 4.585, 23.294], [9.123, 8.084, 21.705], [3.78, 9.942, 17.568], [0.034, 6.334, 22.195], [9.163, 9.84, 23.655], [6.112, 5.848, 17.389], [6.285, 7.44, 15.498], [0.435, 9.641, 20.048], [0.03, 1.102, 18.411], [9.827, 2.261, 14.39], [9.163, 2.839, 23.658], [6.721, 2.837, 23.712], [2.621, 1.084, 23.293], [6.402, 1.087, 21.894], [6.012, 6.322, 20.053], [7.868, 4.586, 23.286], [2.244, 4.846, 19.902], [1.473, 9.833, 23.718], [0.036, 2.836, 22.189], [9.125, 1.093, 21.701], [3.133, 3.155, 17.094], [9.466, 9.66, 18.563], [7.783, 2.094, 18.934], [9.341, 2.979, 16.809], [8.216, 4.851, 15.072], [2.622, 8.083, 23.295], [6.366, 0.352, 14.92], [1.737, 6.717, 16.843], [5.284, 6.337, 22.185], [6.398, 4.587, 21.895], [7.869, 8.086, 23.287], [5.365, 9.686, 20.126], [6.192, 4.526, 19.035], [3.875, 1.087, 21.708], [7.797, 9.953, 19.695], [6.722, 6.337, 23.711], [3.915, 9.839, 23.665], [6.567, 8.189, 19.526], [3.873, 8.091, 21.708], [2.277, 8.063, 19.992], [7.872, 1.087, 23.285], [1.15, 1.086, 21.903], [0.037, 9.834, 22.188], [10.43, 5.673, 16.567], [9.344, 3.139, 18.769], [5.304, 8.286, 17.739], [5.284, 2.836, 22.186], [2.534, 8.198, 17.965], [2.297, 4.948, 17.831], [0.369, 3.014, 20.095], [1.148, 4.587, 21.908], [1.475, 6.334, 23.726], [3.918, 6.337, 23.662], [8.007, 8.061, 18.079], [6.723, 9.837, 23.713], [5.531, 0.465, 17.783], [2.546, 1.09, 17.375], [9.12, 4.593, 21.703], [3.871, 4.591, 21.705], [9.163, 6.336, 23.666], [8.142, 4.759, 18.582], [1.15, 8.081, 21.906], [1.688, 1.183, 19.554], [5.284, 9.838, 22.189], [10.063, 4.029, 15.286], [5.565, 2.834, 20.12], [6.4, 8.088, 21.896], [0.209, 1.249, 16.197], [6.71, 2.726, 15.799], [0.097, 8.434, 17.211], [5.217, 9.114, 13.202], [4.136, 3.037, 15.19], [7.112, 9.391, 16.304], [8.298, 6.296, 16.685], [1.161, 7.587, 15.067], [6.613, 6.686, 13.13], [2.892, 8.067, 13.185], [9.462, 0.462, 12.92], [0.866, 6.399, 20.022], [0.162, 10.039, 14.982], [5.086, 3.547, 17.638], [8.748, 0.052, 16.912], [3.3, 0.752, 9.757], [1.39, 3.165, 15.964], [5.915, 9.585, 11.007]]}, "structure_after_r2SCAN": {"cell_angstrom": [10.5, 10.5, 29.0], "elements": "O O O O O Si Si O O O O O O O Si O O Si O O O Si Si Si Si O O Si O O O Si O Si O O O O O O O Si O O O Si O Si O O Si Si O O Si O Si O O Si Si O O O Si O Si O O Si O Si O O O O Hf Hf O Hf Hf O O O O O O O O Hf O O Hf Hf O Hf O Hf Hf O O O Hf O Hf Hf O Hf O Hf O O O O Hf O Hf Hf O Hf O Hf O Hf O O O O O O O O O O O O O O O Hf Hf Hf O O Lu Sr O O O Lu Lu O Sr Sr Sr O O O O O O Lu", "tags": "000100001100000111100001011101001111100100100110101111101101001110011110211212212211111222212122211111211222112122121222111211122212112221212112111111111111111111", "positions_angstrom": [[8.595, 2.858, 5.274], [7.49, 2.323, 7.585], [4.572, 2.184, 7.869], [4.495, 5.965, 12.333], [8.938, 7.068, 8.526], [7.246, 3.088, 6.176], [4.482, 1.883, 6.28], [7.182, 4.684, 6.458], [7.79, 3.212, 11.65], [5.771, 0.151, 9.21], [0.291, 10.341, 7.939], [3.583, 8.041, 5.822], [9.866, 8.601, 6.233], [5.073, 6.066, 6.387], [10.054, 2.414, 5.877], [10.049, 4.655, 11.656], [1.919, 5.768, 12.07], [4.759, 1.372, 9.282], [5.713, 2.938, 13.036], [5.875, 2.416, 5.596], [7.478, 7.368, 6.424], [3.532, 6.531, 6.427], [8.811, 2.454, 8.507], [4.682, 10.461, 14.049], [6.568, 6.095, 6.961], [8.903, 3.788, 9.378], [1.581, 8.85, 9.83], [4.996, 7.229, 16.241], [2.935, 6.519, 7.947], [3.348, 4.893, 10.065], [10.207, 0.818, 5.539], [3.209, 9.513, 6.41], [3.512, 6.882, 15.708], [0.517, 8.775, 11.02], [3.627, 9.911, 15.182], [2.592, 10.322, 19.143], [9.029, 1.176, 9.462], [2.65, 5.409, 5.613], [6.499, 6.269, 8.582], [5.394, 2.4, 10.454], [4.184, 0.282, 6.035], [2.167, 3.931, 6.154], [0.929, 5.641, 9.59], [8.343, 9.506, 8.051], [10.048, 2.59, 7.487], [7.653, 6.838, 9.579], [3.234, 3.565, 12.387], [9.527, 10.202, 8.949], [7.892, 5.689, 10.736], [0.786, 3.398, 5.45], [3.386, 5.036, 11.698], [4.114, 2.692, 13.418], [9.698, 9.522, 10.392], [3.983, 8.784, 10.618], [0.588, 5.829, 11.15], [2.064, 4.099, 7.788], [3.044, 9.567, 9.592], [3.893, 1.101, 13.164], [1.741, 9.798, 5.815], [8.66, 4.288, 10.865], [8.673, 8.107, 7.257], [3.147, 9.31, 8.012], [10.433, 7.275, 11.355], [8.714, 8.232, 14.77], [10.238, 8.761, 15.108], [3.262, 2.797, 5.749], [2.335, 5.307, 8.859], [7.197, 8.004, 10.563], [6.999, 0.778, 11.918], [6.437, 2.261, 11.713], [1.017, 9.519, 12.298], [0.245, 10.005, 6.349], [3.612, 3.119, 23.214], [2.479, 3.091, 18.875], [3.124, 6.659, 19.45], [1.17, 3.118, 23.275], [5.994, 1.278, 19.153], [2.32, 4.867, 22.849], [8.82, 8.367, 21.26], [3.47, 10.202, 17.204], [-0.269, 6.617, 21.75], [8.861, 10.122, 23.211], [5.89, 6.171, 17.078], [6.111, 7.553, 15.095], [0.102, 9.948, 19.608], [-0.327, 1.381, 17.987], [9.824, 2.499, 13.937], [8.86, 3.122, 23.213], [6.419, 3.12, 23.268], [2.319, 1.367, 22.848], [6.1, 1.37, 21.45], [5.753, 6.634, 19.649], [7.566, 4.869, 22.842], [1.969, 5.092, 19.485], [1.17, 10.116, 23.274], [-0.267, 3.119, 21.745], [8.822, 1.376, 21.257], [2.892, 3.355, 16.766], [9.185, 9.921, 18.082], [7.39, 2.369, 18.274], [9.122, 3.217, 16.312], [8.085, 5.155, 14.598], [2.319, 8.366, 22.851], [6.001, 0.538, 14.792], [1.512, 6.925, 16.471], [4.981, 6.62, 21.74], [6.095, 4.87, 21.451], [7.566, 8.368, 22.843], [5.083, 9.945, 19.661], [5.953, 4.832, 18.664], [3.572, 1.37, 21.263], [7.5, 10.241, 19.177], [6.419, 6.62, 23.266], [3.612, 10.122, 23.22], [6.293, 8.475, 19.026], [3.571, 8.373, 21.264], [2.005, 8.298, 19.578], [7.569, 1.37, 22.84], [0.848, 1.368, 21.459], [-0.265, 10.117, 21.744], [10.227, 5.863, 16.194], [9.058, 3.309, 18.267], [5.073, 8.609, 17.252], [4.982, 3.119, 21.742], [2.29, 8.417, 17.574], [2.085, 5.185, 17.448], [0.046, 3.282, 19.648], [0.846, 4.87, 21.463], [1.172, 6.617, 23.281], [3.615, 6.62, 23.217], [7.776, 8.309, 17.596], [6.42, 10.12, 23.268], [4.991, 0.977, 17.471], [2.138, 1.296, 16.998], [8.817, 4.875, 21.258], [3.568, 4.873, 21.261], [8.861, 6.619, 23.222], [7.918, 4.991, 18.14], [0.848, 8.364, 21.462], [1.352, 1.41, 19.13], [4.981, 10.12, 21.745], [9.909, 4.267, 14.809], [5.332, 3.124, 19.716], [6.097, 8.37, 21.452], [0.058, 1.493, 15.766], [6.461, 2.709, 15.766], [-0.142, 8.665, 16.775], [5.132, 9.258, 13.068], [3.971, 3.027, 14.978], [7.096, 9.453, 15.659], [8.121, 6.446, 16.345], [0.974, 7.749, 14.684], [6.729, 6.528, 12.951], [2.955, 8.04, 13.11], [9.586, 0.719, 12.436], [0.597, 6.672, 19.564], [-0.035, 10.255, 14.584], [4.783, 3.933, 17.318], [8.52, 0.294, 16.411], [3.297, 0.714, 9.763], [1.216, 3.466, 15.584], [5.911, 9.574, 10.987]]}, "run_times": ["melt and quench of 2 cells with the learned potential PET-MAD, 64 runs (162 atoms): 1,963 to 6,374 s each on 4 vCPUs (AMD EPYC, Intel Xeon).", "r²SCAN relaxation, 128 runs (162 atoms): 132 to 959 s each on 16 vCPUs (AMD EPYC, Intel Xeon).", "HSE06 single point, 4 runs (162 atoms): 443 to 1,154 s each on 16 vCPUs (AMD EPYC, Intel Xeon)."]}